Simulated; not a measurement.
{"formula": "La12Ni6Ge", "space_group": "Im-3", "property": "Bader charges", "method": {"name": "r²SCAN, with Bader's analysis of the density", "program": "our DFT code", "known_error": "In our tests on over 100 crystals, our DFT code's and VASP's mean charges of an element differed by 0.01 e in the median, and by about 0.3 e at most, in perchlorates, where our DFT code's match a calculation with all the electrons."}, "notes": ["A Bader charge is not an oxidation state: in a salt it's usually smaller, and in an alloy it also counts how the atoms share the space.", "Our own script averages the atoms' charges, and gives any maximum of the density on a bond between two like atoms of a non-metal or metalloid to those atoms.", "Electrons between the atoms, as in an electride, count as an atom's unless the density has a maximum there."], "structure": {"cell": {"a": 10.149}, "sites": [["La", "24g", 0, 0.1793, 0.3093], ["Ni", "12e", 0.1265, 0, 0.5], ["Ge", "2a", 0, 0, 0]], "relaxed_in": "r²SCAN", "starting_structure": "a calculated one from the Alexandria database"}, "values": {"mean_charges_e": {"La": 0.88, "Ni": -1.37, "Ge": -1.93}, "mean_basin_volumes_Å3": {"La": 28.3, "Ni": 22.6, "Ge": 41.8}, "electrons_outside_the_atoms_per_formula_unit": 0.44}, "ground_state": {"method": "r²SCAN", "program": "our DFT code", "energy_above_hull_meV_per_atom": 26, "magnetic_order": "none"}, "notes_on_the_results": {"notes": ["The density has maxima away from the nuclei, whose 0.44 electrons per formula unit belong to no atom."]}, "run_times": {"this_property": ["Our DFT code, r²SCAN single point with Bader charges (19 atoms, 6×6×6 k-mesh): 20 s on 16 vCPUs (AMD EPYC)."]}}